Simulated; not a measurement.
{"formula": "RhTeCl", "space_group": "C2/m", "property": "one free layer's structure and bands, and the energy to peel it off the crystal", "method": {"name": "r²SCAN+rVV10, with HSE06 for the gap that is marked so", "program": "dft", "known_error": "In our tests its exfoliation energies lay within the wide scatter of measurements for three crystals and 35% under the one measurement for a fourth, the gaps of 11 monolayers were on average a fifth narrower than tunnelling spectra give on a substrate (which itself narrows them), and the ionisation energies of three dichalcogenides were within 0.15 eV of the usual values on a substrate, so that with the narrow gaps their affinities came out 0.4 to 0.6 eV too large, while wide-gap BN's ionisation energy was 1.5 eV too small. Those tests were all without HSE06."}, "notes": ["X lies along the layer's a, and Y along its b.", "The layer's other figures leave out spin–orbit coupling.", "The shortest contact between the crystal's layers is Cl–Cl.", "The layer was relaxed with about 14 Å of vacuum between its images, keeping its symmetry, and wasn't tested for distortions or unstable vibrations. Its cell is converged to about 0.3% by its stress, with any steps made between relaxations in fixed cells.", "The space group and the ground state are the bulk crystal's, as are the sizes of the errors in the later notes, though their warnings about the method hold for the layer too."], "caution": "Some of these results are doubtful; see the notes after them.", "structure": {"free_layer": {"layer_group_in_its_standard_setting": "p2_1/m11", "cell": {"a": 3.648, "b": 6.592, "gamma": 90.0}, "columns": ["element", "x", "y", "height_Å"], "atoms": [["Rh", 0.25, 0.7556, -0.009], ["Rh", 0.75, 0.2445, 0.009], ["Te", 0.75, 0.5756, -1.343], ["Te", 0.25, 0.4244, 1.343], ["Cl", 0.25, 0.0738, -1.383], ["Cl", 0.75, 0.9262, 1.383]], "relaxed_in": "r²SCAN+rVV10"}, "bulk_crystal": {"cell": {"a": 13.031, "b": 3.665, "c": 6.661, "beta": 118.63}, "sites": [["Rh", "4i", 0.2485, 0, 0.2532], ["Te", "4i", 0.3664, 0, 0.0348], ["Cl", "4i", 0.1316, 0, 0.464]], "relaxed_in": "r²SCAN+rVV10", "starting_structure": "a calculated one from the Materials Project"}}, "values": {"exfoliation_energy_meV_per_Å2": 19.2, "exfoliation_energy_meV_per_atom": 78, "layer_band_gap_eV": 1.39, "layer_gap_is_direct": true, "layer_valence_top_at": "Y", "layer_conduction_bottom_at": "Y", "layer_band_gap_hse06_eV": 2.3, "layer_band_gap_with_spin_orbit_eV": 1.36, "layer_ionisation_energy_eV": 5.76, "layer_electron_affinity_eV": 4.37, "layer_magnetic_order": "none", "layer_thickness_between_outermost_nuclei_Å": 2.77, "layer_strain_when_freed_percent": {"least": -1.0, "greatest": -0.5}, "layer_spacing_in_the_crystal_Å": 5.72, "shortest_contact_between_layers_Å": 3.68}, "ground_state": {"method": "r²SCAN+rVV10", "program": "dft", "energy_above_hull_meV_per_atom": 0, "magnetic_order": "none"}, "notes_on_the_results": {"notes": ["Where the edges lie is less sure than the gap, since other valleys may come close.", "In HSE06, by the DFT code, at the same positions and without spin–orbit coupling, the layer's gap is 2.30 eV, direct or nearly so. The crystal's gap in HSE06 is 1.66 eV.", "In the DFT code's r²SCAN+rVV10, the layer's gap is 1.36 eV with spin–orbit coupling and 1.39 eV without.", "The remaining notes are on the crystal's structure and ground state.", "In our tests on compounds of Rh, Ir, Pd, Pt or Au with oxygen or a halogen, so narrow a gap in r²SCAN+rVV10 was typically 45 to 65% narrower than HSE06's, which may itself be too wide."]}, "run_times": {"this_property": ["r²SCAN+rVV10 single point, 11 runs (6 atoms): from 10 s (45 k-points, cell with vacuum) to 29 s (315 k-points) on 4 vCPUs (AMD EPYC), summing to 3.5 min.", "r²SCAN+rVV10 single point (6 atoms, 315 k-points): 8 s on 16 vCPUs (AMD EPYC).", "r²SCAN+rVV10 relaxation in a fixed cell, 4 runs (6 atoms, 45 k-points, cell with vacuum, 5 steps): 7 to 10 s each on 16 vCPUs (AMD EPYC), summing to 32 s.", "r²SCAN+rVV10 single point with band energies, 2 runs (6 atoms, bands at 68 k-points, cell with vacuum): 8 s (24 k-points) and 9 s (28 k-points) on 16 vCPUs (AMD EPYC).", "r²SCAN+rVV10 single point with band energies, 4 runs (6 atoms, cell with vacuum): from 15 s (24 k-points, bands at 25 k-points) to 18 s (28 k-points, bands at 32 k-points) on 4 vCPUs (AMD EPYC), summing to 66 s.", "HSE06 single point with band energies (6 atoms, 40 k-points, bands at 4 k-points): 30 s on 32 vCPUs (AMD EPYC).", "HSE06 single point with band energies (6 atoms, 108 k-points, bands at 8 k-points): 23 s on 16 vCPUs (AMD EPYC).", "r²SCAN+rVV10+SOC single point with band energies (6 atoms, 16 k-points, bands at 12 k-points, cell with vacuum): 14 s on 16 vCPUs (AMD EPYC).", "Together these used 59 vCPU-minutes."]}}